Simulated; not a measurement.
{"formula": "LiMgN", "space_group": "Pnma", "property": "band gap under pressure", "method": {"name": "r²SCAN, from cells of slightly less and more volume with the shape and atoms relaxed, at 0 K", "program": "dft", "known_error": "In our tests of r²SCAN on nine mostly stiff crystals without moments, the gap's dE/d ln V was on average 1.0 eV from the measured one and its dE/dP 7 meV per GPa, though a soft crystal's error per GPa can be many times that."}, "notes": ["The remaining notes are on the crystal's structure and ground state.", "The gap in r²SCAN is typically 20 to 30% too narrow, by our tests."], "caution": "Some of these results are doubtful; see the notes after them.", "values": {"gap_slope_with_pressure_meV_per_GPa": null, "gap_slope_with_log_volume_eV": null, "least_direct_gap_slope_with_log_volume_eV": null, "hydrostatic_bulk_modulus_GPa": 104}, "structure": {"cell": {"a": 7.13, "b": 3.482, "c": 4.983}, "sites": [["Li", "4c", 0.0968, 0.25, 0.0271], ["Mg", "4c", 0.1437, 0.25, 0.5198], ["N", "4c", 0.3796, 0.25, 0.7691]], "relaxed_in": "r²SCAN", "starting_structure": "a calculated one from the Materials Project"}, "ground_state": {"method": "r²SCAN", "program": "dft", "energy_above_hull_meV_per_atom": 0, "band_gap_eV": 2.96, "magnetic_order": "none"}, "notes_on_the_results": {"notes": ["With 2% less and more volume (steps of 0.02 in ln V), and the shape and atoms relaxed, the pressure changes by +2.17 and −1.99 GPa, which is a bulk modulus of 104 GPa. Each 1% of volume changes a by 0.34%, b by 0.31% and c by 0.35%.", "The r²SCAN gap changes by +23 meV when squeezed and by −90 meV when stretched. Those make no single slope. The squeezed side alone gives a dE/d ln V of −1.15 eV and the stretched side −4.49, and neither counts as a result.", "The least direct gap changes by +23 meV when squeezed and by −90 meV when stretched. Those make no single slope. The squeezed side alone gives a dE/d ln V of −1.15 eV and the stretched side −4.49, and neither counts as a result."]}, "run_times": {"this_property": ["r²SCAN relaxation in a fixed cell, 3 runs (12 atoms, 320 k-points): from 12 s (1 step) to 38 s (5 steps) on 4 vCPUs, summing to 67 s.", "r²SCAN relaxation in a fixed cell, 3 runs (12 atoms, 320 k-points): from 8 s (1 step) to 21 s (5 steps) on 16 vCPUs, summing to 40 s.", "r²SCAN single point with band energies, 3 runs (12 atoms, 80 k-points, bands at 63 k-points): 11 to 12 s each on 4 vCPUs (AMD EPYC), summing to 34 s.", "Together these used 17 vCPU-minutes."]}}